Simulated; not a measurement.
{"formula": "ScInS2", "space_group": "R3m", "property": "band gap", "method": {"name": "HSE06, without phonons or spin–orbit coupling, but for the values that name the coupling", "program": "dft"}, "notes": ["Coordinates of k are in the reciprocal axes of the conventional cell."], "caution": "The crystal's structure or ground state is in some doubt; see the notes after the results.", "structure": {"cell": {"a": 3.733, "c": 22.583}, "sites": [["Sc", "3a", 0, 0, 0], ["In", "3a", 0, 0, 0.1703], ["S", "3a", 0, 0, 0.396], ["S", "3a", 0, 0, 0.6016]], "relaxed_in": "r²SCAN", "starting_structure": "a calculated one from the Alexandria database"}, "values": {"band_gap_eV": 0.89, "gap_type": "indirect", "valence_top_at": "zone-boundary point k = (0, 0, 1.5)", "conduction_bottom_at": "zone-boundary point k = (0, 0.5, 1)", "least_direct_gap_eV": 2.22, "least_direct_gap_at": "zone-boundary point k = (0, 0.5, 1)", "band_gap_with_spin_orbit_eV": 0.88}, "ground_state": {"method": "r²SCAN", "program": "dft", "energy_above_hull_meV_per_atom": 57, "band_gap_eV": 0.52, "magnetic_order": "none"}, "notes_on_the_results": {"notes": ["The gap with spin–orbit coupling is HSE06's, less the 0.01 eV that the coupling takes from the gap in r²SCAN on this structure.", "The remaining notes are on the crystal's structure and ground state.", "Another structure of this formula, one built by analogy with a form of TlScS₂, in space group P6_3/mmc, lies 15 meV per atom below the crystal."], "on_the_method": {"known_error": "In our tests on 27 semiconductors to which it gave under 1 eV, HSE06 missed the measured gap by 0.2 eV on average."}}, "run_times": {"this_property": ["HSE06 single point with band energies (4 atoms, 196 k-points, bands at 1 k-point): 17 s on 16 vCPUs (AMD EPYC).", "r²SCAN+SOC single point with band energies (4 atoms, 196 k-points, with a search for the band edges over many further k-points): 19 s on 16 vCPUs (AMD EPYC).", "Together these used 9.6 vCPU-minutes.", "Of these, the runs added for a study of the band edges with spin–orbit coupling (methods run: r²SCAN+SOC) used 5.1 vCPU-minutes.", "A calculation may also rest on runs that weren't added for it."]}}